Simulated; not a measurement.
{"formula": "HgZn3S4", "space_group": "Pmn2_1", "property": "band gap under pressure", "method": {"name": "r²SCAN, from cells of slightly less and more volume with the shape and atoms relaxed, at 0 K", "program": "dft", "known_error": "In our tests of r²SCAN on nine mostly stiff crystals without moments, the gap's dE/d ln V was on average 1.0 eV from the measured one and its dE/dP 7 meV per GPa, though a soft crystal's error per GPa can be many times that."}, "notes": ["The slopes leave out spin–orbit coupling, which can change them.", "The remaining notes are on the crystal's structure and ground state.", "The gap in r²SCAN is typically 20 to 30% too narrow, by our tests."], "structure": {"cell": {"a": 7.788, "b": 6.739, "c": 6.4}, "sites": [["Hg", "2a", 0, 0.1646, 0], ["Zn", "2a", 0, 0.8254, 0.495], ["Zn", "4b", 0.2494, 0.3358, 0.4933], ["S", "2a", 0, 0.1605, 0.3981], ["S", "2a", 0, 0.8086, 0.86], ["S", "4b", 0.2352, 0.657, 0.3584]], "relaxed_in": "r²SCAN", "starting_structure": "a calculated one from the Alexandria database"}, "values": {"gap_slope_with_pressure_meV_per_GPa": 42.9, "gap_slope_with_log_volume_eV": -3.12, "least_direct_gap_slope_with_log_volume_eV": -3.12, "hydrostatic_bulk_modulus_GPa": 72.7}, "ground_state": {"method": "r²SCAN", "program": "dft", "energy_above_hull_meV_per_atom": 16, "band_gap_eV": 1.75, "band_gap_with_spin_orbit_eV": 1.75, "magnetic_order": "none"}, "notes_on_the_results": {"notes": ["With 2% less and more volume (steps of 0.02 in ln V), and the shape and atoms relaxed, the pressure changes by +1.52 and −1.39 GPa, which is a bulk modulus of 72.7 GPa. Each 1% of volume changes a by 0.36%, b by 0.35% and c by 0.30%.", "The r²SCAN gap changes by +62 meV when squeezed and by −63 meV when stretched, so dE/d ln V is −3.12 eV and dE/dP is 42.9 meV per GPa.", "The gap stays direct, so the least direct gap has nearly the same slope."]}, "run_times": {"this_property": ["r²SCAN relaxation in a fixed cell, 6 runs (16 atoms, 120 k-points): from 14 s (1 step) to 29 s (4 steps) on 16 vCPUs (AMD EPYC), summing to 2.1 min.", "r²SCAN single point with band energies, 3 runs (16 atoms, 36 k-points): from 11 s (bands at 47 k-points) to 11 s (bands at 46 k-points) on 16 vCPUs (AMD EPYC), summing to 33 s.", "Together these used 43 vCPU-minutes."]}}